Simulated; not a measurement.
{"formula": "Tc2O7", "space_group": "Pbca", "property": "electric field gradients and quadrupole couplings", "method": {"name": "r²SCAN+rVV10", "program": "dft", "known_error": "In our tests on 74 crystals, 83 quadrupole couplings of various elements lay typically 10% from the measured ones, and within 25% four times in five, though small ones can be far off."}, "notes": ["The gradients are for atoms at rest. Vzz is the tensor's principal value of largest size. A coupling is the size of eQVzz/h, for the isotope's tabulated quadrupole moment Q (Stone, IAEA, INDC(NDS)-0833, 2021). A site's number counts its element's sites in the structure's order.", "The remaining notes are on the crystal's structure and ground state.", "In a crystal of molecules, the gap in r²SCAN+rVV10 was typically 35 to 45% narrower than by G₀W₀ in our tests."], "caution": "Some of these results are doubtful; see the notes after them.", "structure": {"cell": {"a": 5.401, "b": 13.681, "c": 7.081}, "sites": [["Tc", "8c", 0.2028, 0.1083, 0.018], ["O", "4a", 0, 0, 0], ["O", "8c", 0.0644, 0.2112, 0.9452], ["O", "8c", 0.0502, 0.5864, 0.8786], ["O", "8c", 0.1946, 0.6225, 0.2409]], "relaxed_in": "r²SCAN+rVV10", "starting_structure": "a measured one from the Crystallography Open Database"}, "values": {"sites": {"Tc": {"Vzz_1e21_V_per_m2": 3.05, "asymmetry": 0.84, "isotope": "99Tc", "quadrupole_coupling_size_MHz": 9.52, "highest_NQR_line_MHz": 1.49}, "O1": {"Vzz_1e21_V_per_m2": 9.72, "asymmetry": 0.09, "Vzz_axis": "towards a neighbouring Tc", "isotope": "17O", "quadrupole_coupling_size_MHz": 6.01, "highest_NQR_line_MHz": 1.8}, "O2": {"Vzz_1e21_V_per_m2": -4.35, "asymmetry": 0.62, "Vzz_axis": "at 89° to its shortest bond (to Tc)", "isotope": "17O", "quadrupole_coupling_size_MHz": 2.7, "highest_NQR_line_MHz": 0.76}, "O3": {"Vzz_1e21_V_per_m2": -4.71, "asymmetry": 0.52, "Vzz_axis": "at 87° to its shortest bond (to Tc)", "isotope": "17O", "quadrupole_coupling_size_MHz": 2.91, "highest_NQR_line_MHz": 0.834}, "O4": {"Vzz_1e21_V_per_m2": -4.79, "asymmetry": 0.61, "Vzz_axis": "at 86° to its shortest bond (to Tc)", "isotope": "17O", "quadrupole_coupling_size_MHz": 2.96, "highest_NQR_line_MHz": 0.836}}}, "ground_state": {"method": "r²SCAN+rVV10", "program": "dft", "energy_above_hull_meV_per_atom": 0, "magnetic_order": "none"}, "notes_on_the_results": {"notes": ["By Löwdin's projections, O1's p orbital along the axis of Vzz holds 1.47 electrons, and the two across it 1.71 each on average; O3's p orbital along the axis of Vzz holds 1.63 electrons, and the two across it 1.49 each on average; O4's p orbital along the axis of Vzz holds 1.62 electrons, and the two across it 1.49 each on average. These counts move charge from anions to cations, so they compare only between sites with like neighbours, and to about 0.03 electron. In our tests such counts followed large changes of a gradient, but not always those of about 10%.", "Where the asymmetry is near 1, Vzz's sign and axis say little.", "The remaining notes are on the crystal's structure and ground state.", "Its volume ends 9% smaller than in the measured structure from which it began. The calculation leaves out thermal and zero-point expansion."]}, "run_times": {"this_property": ["r²SCAN+rVV10 single point with electric field gradients (36 atoms, 80 k-points): 21 s on 16 vCPUs (Intel Xeon).", "r²SCAN+rVV10 single point (36 atoms, 80 k-points): 15 s on 16 vCPUs (AMD EPYC).", "Together these used 9.6 vCPU-minutes."]}}